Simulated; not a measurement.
{"formula": "Sc2CoB6", "space_group": "Pbam", "property": "magnetic moments under pressure", "method": {"name": "r²SCAN, from cells of slightly less and more volume with the shape and atoms relaxed, at 0 K", "program": "dft", "known_error": "In our tests of r²SCAN on three strongly magnetic metals, the net moment's fall with pressure was within 12% of the measured one in two of them, but three times too small in YFe₂, and in 29 crystals whose d ln m/d ln V was 1 or more, another meta-GGA found no magnetic order in half, and typically differed by a factor of two in the rest."}, "notes": ["The remaining notes are on the crystal's structure and ground state.", "r²SCAN can give a metal moments that are too large, or that the real one lacks, and can choose the wrong order."], "structure": {"cell": {"a": 8.802, "b": 11.101, "c": 3.346}, "sites": [["Sc", "4g", 0.0559, 0.1291, 0], ["Sc", "4g", 0.1777, 0.4151, 0], ["Co", "4g", 0.1414, 0.6808, 0], ["B", "4h", 0.0166, 0.2885, 0.5], ["B", "4h", 0.0534, 0.5655, 0.5], ["B", "4h", 0.1031, 0.9724, 0.5], ["B", "4h", 0.1333, 0.8175, 0.5], ["B", "4h", 0.205, 0.2375, 0.5], ["B", "4h", 0.2504, 0.0808, 0.5]], "relaxed_in": "r²SCAN", "starting_structure": "a calculated one from the Open Quantum Materials Database"}, "values": {"log_moment_slope_with_log_volume": 2.92, "hydrostatic_bulk_modulus_GPa": 203}, "ground_state": {"method": "r²SCAN", "program": "dft", "energy_above_hull_meV_per_atom": 0, "magnetic_order": "ferromagnetic"}, "notes_on_the_results": {"notes": ["With 2% less and more volume (steps of 0.02 in ln V), and the shape and atoms relaxed, in the same magnetic order, the pressure changes by +4.21 and −3.90 GPa, which is a bulk modulus of 203 GPa. Each 1% of volume changes a by 0.27%, b by 0.29% and c by 0.44%.", "The integral of the spin density's size, which is 0.16 μB per atom, changes by −5.93% when squeezed and by +5.77% when stretched, so d ln m/d ln V is 2.92. The net moment changes by −0.055 and +0.052 μB per formula unit."]}, "run_times": {"this_property": ["r²SCAN relaxation in a fixed cell, 6 runs (36 atoms, 264 k-points, spin-polarised): from 67 s (1 step) to 2.8 min (4 steps) on 16 vCPUs (Intel Xeon), summing to 12 min."]}}